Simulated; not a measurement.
{"formula": "Pd2Pt6Zn", "space_group": "P4_2/mnm", "property": "orbital make-up of the electronic states", "method": {"name": "r²SCAN, with Löwdin's projections of the states", "program": "our DFT code", "known_error": "In our tests on 61 crystals, our DFT code and VASP agreed within 0.05 eV on a centre and 1 point on a share nine times in ten, but another choice of orbitals often changes a share by 10 to 60% of itself, and typically moves a centre by 0.1 eV, or by 0.3 for an early metal's d and 0.7 for a metal's p."}, "notes": ["Our DFT code projects the states on free atoms' orbitals, made orthogonal by Löwdin's method, and our own script averages over energy, so counts and shares are approximate.", "A shell's centre is the mean energy of the middle 80% of its filled states, over all its element's atoms, and its marks are the means around their 10% and 90% points. Its count includes its share of the bonds, so a formally empty shell has one too.", "In our tests against measurement (in arXiv:1505.05245 and arXiv:2007.11150), r²SCAN put the d states of Zn and Cd 1.6 to 3.2 eV too high.", "Energies are from the Fermi level, and states are counted down to −12 eV, or −17 for Zn 3d. A shell may have gaps between its marks, so its centre is a mean and needn't be a level. Weight in a distant band can pull a mark far out, and the centre too.", "Densities of states are of both spins, and are converged to about 5%, except beside narrow peaks and in dips. Those at the Fermi level are averaged over about 0.1 eV, so beside a steep edge they take in its tail.", "The rest of the states lies in shells that aren't named, such as most elements' outer s, or in no orbital, as between the atoms. Most metals' empty p shells aren't projected on, so their neighbours' counts and shares take in part of that weight.", "These states are calculated without spin–orbit coupling, which would split Pt 5d."], "values": {"filled_shells": {"Pd 4d": {"electrons_per_atom": 9.3, "centre_eV": -2.91, "lower_mark_eV": -5.5, "upper_mark_eV": -0.7}, "Pt 5d": {"electrons_per_atom": 9.0, "centre_eV": -3.22, "lower_mark_eV": -5.8, "upper_mark_eV": -0.7}, "Zn 3d": {"electrons_per_atom": 10.0, "centre_eV": -7.06, "lower_mark_eV": -7.3, "upper_mark_eV": -5.8}}, "states_at_the_fermi_level_per_eV_per_atom": 0.93, "mean_states_per_eV_per_atom_in_ranges_from_the_fermi_level": {"−1.5 to 0 eV": 1.31, "−0.3 to 0 eV": 1.02, "0 to 0.3 eV": 0.87, "0 to 1.5 eV": 0.47}, "shares_at_the_fermi_level_percent": {"Pt 5d": 69, "Pd 4d": 23, "the rest": 9}, "states_at_the_fermi_level_per_eV_per_atom_of_its_element": {"Pd 4d": 0.94, "Pt 5d": 0.95, "Zn 3d": 0.007}}, "structure": {"cell": {"a": 8.314, "c": 3.892}, "sites": [["Pd", "4f", 0.341, 0.341, 0], ["Pt", "4g", 0.3317, 0.6683, 0], ["Pt", "8i", 0.0051, 0.3306, 0], ["Zn", "2a", 0, 0, 0]], "relaxed_in": "r²SCAN", "starting_structure": "a calculated one from the Alexandria database"}, "ground_state": {"method": "r²SCAN", "program": "our DFT code", "energy_above_hull_meV_per_atom": 4, "magnetic_order": "none"}, "notes_on_the_results": {"notes": ["Within 1.5 eV of the Fermi level the density of states, per eV and atom and averaged over about 0.1 eV, is highest (1.82) at −0.70 eV. Within 1.5 eV of the Fermi level it is lowest (0.26) at the upper end of that range."]}, "run_times": {"this_property": ["Our DFT code, r²SCAN single point with density of states (18 atoms, 225 k-points, 1,088-point k-mesh for the density of states): 33 s on 16 vCPUs (AMD EPYC)."]}}